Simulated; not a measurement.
{"formula": "Sr2ScSbO6", "space_group": "P2_1/c", "property": "point defect", "of": {"defect": "Li on Sr's site"}, "method": {"name": "DD-RSH-CAM supercell at one k-point, with the atoms held where r²SCAN left them after a search in PBEsol, and corrected for its size", "program": "VASP 6.6.1, with our DFT code for the band gap and the permittivities, and pydefect 0.10.1 for the correction", "known_error": "Four deep acceptors' levels were 0.4 to 1.2 eV deeper than measured."}, "notes": ["Charges from +3 to −1 were calculated, in a supercell of 80 atoms whose images lie 11.4 Å apart. There, at one mean-value k-point, away from Γ, VASP relaxed 15 defect structures with PBEsol, and then, with r²SCAN, the best at each charge that the defect held. A relaxation stops, often at its first step in the second functional, once it is predicted to gain under 4 meV more in the first or 8 meV in the second, and that gain is counted. One that runs out of steps may have up to 50 meV left. The size correction (after Kumagai and Oba) uses a static permittivity of 18 to 21 by axis.", "VASP then ran DD-RSH-CAM on three of the defect's structures and on the perfect cell, with the atoms held. Those are the states that were stable in r²SCAN or might become so, and the hybrid hasn't tested any other charge. The valence-band top is the perfect cell's highest level, moved by r²SCAN's step from its k-point to the true top, and the gap of 7.3 eV is DD-RSH-CAM's by our DFT code. These values leave out spin–orbit coupling, which hardly changes the ground state's gap. DD-RSH-CAM's share of exact exchange falls from 100% at short range to 26% at long range, which is the inverse of the crystal's electronic permittivity, and is half way between at 0.3 Å.", "This Li has no valence electron left to give once the defect's charge is −1, so at +1 the further holes are on the host's atoms. Only the nearest neighbours are listed, so longer bonds may be left out.", "The remaining notes are on the crystal's structure and ground state.", "The gap in r²SCAN is typically 20 to 30% too narrow, by our tests."], "caution": "Some of these results are doubtful; see the notes after them.", "structure": {"cell": {"a": 5.7, "b": 5.689, "c": 9.848, "beta": 125.3}, "sites": [["Sr", "4e", 0.254, 0.0167, 0.7503], ["Sc", "2a", 0, 0, 0], ["Sb", "2d", 0.5, 0, 0.5], ["O", "4e", 0.2001, 0.0074, 0.2568], ["O", "4e", 0.2641, 0.7212, 0.0296], ["O", "4e", 0.3098, 0.2333, 0.0297]], "relaxed_in": "r²SCAN", "starting_structure": "a calculated one from the Materials Project"}, "values": {"host_band_gap_eV": 7.33, "stable_charges": [1, 0, -1], "transition_levels": [{"charges": "+1/0", "above_valence_band_eV": 1.48, "below_conduction_band_eV": 5.85}, {"charges": "0/-1", "above_valence_band_eV": 1.82, "below_conduction_band_eV": 5.51}]}, "ground_state": {"method": "r²SCAN", "program": "our DFT code", "energy_above_hull_meV_per_atom": 0, "magnetic_order": "none"}, "notes_on_the_results": {"notes": ["As the Fermi level rises through the gap, the defect's charge goes from +1 to 0, then −1. (+1/0) lies 1.48 eV above the valence-band top and 5.85 eV below the conduction-band bottom. (0/−1) lies 1.82 eV above the valence-band top and 5.51 eV below the conduction-band bottom.", "Counting from the valence-band top, the study from r²SCAN's energies, in HSE06's gap of 5.7 eV, has (+1/0) unsettled at 0.20 eV; (0/−1) at 0.91 eV. That puts (0/−1) 4.80 eV below HSE06's conduction-band bottom. That study's energy at a charge of 0 isn't plain r²SCAN's, whose self-interaction tends to spread a carrier. The trapped hole's energy is taken from its orbital, as calculated in the same structure without that carrier.", "At a charge of −1, it has 4 O at 2.12 to 2.47 Å, where Sr had 9 O at 2.55 to 3.00 Å (of which 5 O are now 3.38 to 3.72 Å away), and lies 0.9 Å off the site. At a charge of 0, with one unpaired electron and 79% of the atoms' spin on one O, it has 3 O at 2.00 to 2.10 Å, where Sr had 9 O at 2.55 to 3.00 Å (of which 6 O are now 2.96 to 3.78 Å away), and lies 1.0 Å off the site. At a charge of +1, it has 6 O at 2.03 to 2.84 Å, where Sr had 9 O at 2.55 to 3.00 Å (of which 3 O are now 3.02 to 3.45 Å away), and lies 0.5 Å off the site, and one O atom has moved 1.4 Å off its site, and two O have formed a bond of 1.51 Å.", "At a charge of +1, DD-RSH-CAM leaves a force of 1.8 eV/Å, net of any in the perfect cell, on an atom, so that state might gain up to some tenths of an eV by relaxing. With self-interaction taken out, the study in r²SCAN traps a hole 0.91 eV from the valence-band top, at a charge of 0. Methods can differ by half an eV or more on such a carrier, even on one structure.", "In the study in r²SCAN, the last hole at a charge of +1 is bound hardly more deeply, if at all, than one that traps itself in the perfect crystal, which gains 0.47 eV with its self-interaction avoided. So it may belong or pass to the host, and that charge may not be stable. In our tests on nine oxides of Zn, Cd or main-group metals, DD-RSH-CAM's gap was always wider than the measured one, by 0.7 eV on average. So this gap may be too wide, and levels may lie nearer one edge or both than is given."]}, "run_times": {"this_property": ["Our DFT code, r²SCAN DFPT permittivity and Born charges with their ground state (20 atoms, 36 k-points, further k-points of its own for the field's response): 17 s on 16 vCPUs (AMD EPYC).", "Our DFT code, RPA@r²SCAN dielectric matrix at one q-point with its ground state (20 atoms, 2 k-points, 1,087 empty bands, 150 eV screening cutoff): 34 s on 16 vCPUs (Intel Xeon).", "Our DFT code, DD-RSH-CAM single point (20 atoms, 24 k-points): 85 s on 16 vCPUs (Intel Xeon).", "Our DFT code, DD-RSH-CAM's screened stand-in single point with band energies (20 atoms, 24 k-points, bands at 3 k-points): 2.2 min on 16 vCPUs (Intel Xeon).", "Our DFT code, r²SCAN single point (20 atoms, 36 k-points): 11 s on 4 vCPUs (Intel Xeon 6975P-C).", "Our DFT code, HSE06 single point with band energies (20 atoms, 24 k-points, bands at 3 k-points): 95 s on 16 vCPUs (Intel Xeon).", "Our DFT code, r²SCAN single point with band energies (20 atoms, 80 k-points, bands at 4 k-points): 30 s on 4 vCPUs (Intel Xeon).", "Our DFT code, r²SCAN DFPT Γ-point phonons, permittivity and Born charges with their ground state (20 atoms, 36 k-points, further k-points of its own for the field's response): 43 s on 16 vCPUs (AMD EPYC).", "pydefect, finite-size charge corrections, 28 runs: 2 to 4 s each on 4 vCPUs, summing to 75 s.", "Its runs, timed or not, include those on the perfect crystal, and the semilocal search for the defect's structures."]}}